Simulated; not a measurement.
{"formula": "HfNbAl2", "space_group": "P4/mmm", "property": "relaxed structure and formation energy", "method": {"name": "r²SCAN", "program": "dft", "known_error": "On alloys and other crystals with few anions or none in our tests, it missed measured formation enthalpies by 0.05 eV per atom and volumes by 1.5% on average. Its competing phases and elements may have used any of our builds. Put on one zero, their energies agreed within 0.13 meV per atom in nine of ten, but about one magnetic run in fifty ended in another state."}, "notes": ["A learned potential took the relaxation's first steps, and DFT finished it. No distortion of lower symmetry was looked for, except any that an order of spins or orbitals brings, so the crystal may be unstable against one.", "The values with spin–orbit coupling rest on a further run, with no atom moved. All the others leave it out.", "The hull is built from a list of measured and predicted phases of these elements, in the same method. Most of those were relaxed by a learned potential and then loosely by DFT, which in a few left the potential's cell as it was.", "In our tests the cohesive energies of 22 transition metals missed by 0.4 eV per atom on average, and a compound carries its elements' errors in proportion.", "The states at the Fermi level are averaged over about 0.1 eV.", "The formation energy is relative to hcp Hf, bcc Nb and fcc Al.", "Our list of phases has no other structure of this formula, so none was compared."], "structure": {"cell": {"a": 4.11, "c": 4.166}, "sites": [["Hf", "1a", 0, 0, 0], ["Nb", "1c", 0.5, 0.5, 0], ["Al", "2e", 0, 0.5, 0.5]], "relaxed_in": "r²SCAN", "before_relaxation": {"source": "a calculated one from the Alexandria database", "space_group": "P4/mmm", "cell": {"a": 4.125, "c": 4.185}, "sites": [["Hf", "1a", 0, 0, 0], ["Nb", "1c", 0.5, 0.5, 0], ["Al", "2e", 0, 0.5, 0.5]]}}, "values": {"formation_energy_eV_per_atom": -0.38, "energy_above_hull_meV_per_atom": 90, "cohesive_energy_eV_per_atom": 5.37, "band_gap_eV": 0.0, "states_at_fermi_level_per_eV_per_atom": 0.49, "unenhanced_sommerfeld_coefficient_mJ_per_K2_per_mol_of_atoms": 1.14, "density_g_per_cm3": 7.68, "volume_Å3_per_atom": 17.59, "magnetic_order": "none", "formation_energy_with_spin_orbit_eV_per_atom": -0.382, "band_gap_with_spin_orbit_eV": 0.0, "states_at_fermi_level_with_spin_orbit_per_eV_per_atom": 0.49, "dimensions_of_bonding": 3, "is_polar": false, "nearest_neighbours_Å": {"Al–Al": 2.91, "Hf–Nb": 2.91}, "neighbours": {"Hf": "4 Nb at 2.91 Å and 8 Al at 2.93 Å [cuboctahedron]", "Nb": "4 Hf at 2.91 Å and 8 Al at 2.93 Å [cuboctahedron]", "Al": "4 Al at 2.91 Å, 4 Hf at 2.93 Å and 4 Nb at 2.93 Å [cuboctahedron]"}, "lowest_mixture_of_other_formulas": [{"formula": "Hf2Nb2Al3", "space_group": "P6/mmm", "share_of_atoms": 0.75, "formation_energy_eV_per_atom": -0.462, "structure_is_by_analogy": true}, {"formula": "NbAl3", "space_group": "I4/mmm", "share_of_atoms": 0.143, "formation_energy_eV_per_atom": -0.481, "structure_is_from": "the Materials Project"}, {"formula": "HfAl2", "space_group": "P6_3/mmc", "share_of_atoms": 0.107, "formation_energy_eV_per_atom": -0.512, "structure_is_from": "the Materials Project"}], "energy_above_that_mixture_meV_per_atom": 90}, "notes_on_the_results": {"notes": ["No lower state came from starting with parallel or opposed spins."]}, "run_times": {"relaxation_and_ground_state": ["The learned potential PET-MAD, first guess at the structure, which DFT may not use (4 atoms): 10 s on 4 vCPUs (AMD EPYC).", "r²SCAN single point, 9 runs: from 5 s (4 atoms, 432 k-points, light settings) to 15 s (8 atoms, 216 k-points, spin-polarised, light settings) on 4 vCPUs (AMD EPYC), summing to 87 s.", "r²SCAN relaxation (4 atoms, 588 k-points, 5 steps): 10 s on 4 vCPUs (AMD EPYC).", "r²SCAN relaxation (4 atoms, 2,816 k-points, 4 steps): 8 s on 16 vCPUs (AMD EPYC).", "r²SCAN single point with band energies (4 atoms, 588 k-points, bands at 283 k-points): 10 s on 4 vCPUs (AMD EPYC).", "r²SCAN single point with density of states (4 atoms, 2,000 k-points): 13 s on 4 vCPUs (AMD EPYC).", "r²SCAN+SOC single point with density of states (4 atoms, 2,000 k-points): 14 s on 16 vCPUs (AMD EPYC).", "Together these used 15 vCPU-minutes."]}}